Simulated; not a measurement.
{"formula": "BaMoCoP2", "space_group": "I-4m2", "property": "plasma frequency and Fermi velocity", "method": {"name": "r²SCAN", "program": "The DFT code and BoltzTraP2 26.3.1", "known_error": "In our tests on 28 metals, its plasma frequencies missed the measured ones by 13% in the median and were mostly too high, most of all in the magnets Fe and FeSn, at 1.7 and 2.6 times the measured."}, "notes": ["BoltzTraP2 interpolated the bands from 192 irreducible k-points. The sums over the Fermi surface are at 300 K, without spin–orbit coupling, averaged over magnetic domains. The plasma frequency is Drude's, unscreened. All electrons are taken to have one mean free path λ, which isn't calculated. Correlations that make electrons heavier are left out.", "These are the figures of the magnetic order that is given, and can change much with that order.", "The remaining notes are on the crystal's structure and ground state.", "r²SCAN puts the magnetic metals Cr, Fe and Co too low in energy beside many of their compounds, so one that has been made can seem unstable, most of all where that element is among its competing phases.", "r²SCAN can give a metal moments that are too large, or that the real one lacks, and can choose the wrong order."], "structure": {"cell": {"a": 3.914, "c": 12.977}, "sites": [["Ba", "2a", 0, 0, 0], ["Mo", "2c", 0, 0.5, 0.25], ["Co", "2d", 0, 0.5, 0.75], ["P", "4e", 0, 0, 0.3492]], "relaxed_in": "r²SCAN", "starting_structure": "a calculated one from the Alexandria database"}, "values": {"plasma_frequency_eV": 1.85, "rms_fermi_velocity_1e5_m_per_s": 2.0, "resistivity_times_mean_free_path_1e-16_ohm_m2": 31.4, "lowest_plasma_frequency_eV": 1.11, "highest_plasma_frequency_eV": 2.13, "resistivity_times_mean_free_path_along_best_axis_1e-16_ohm_m2": 24.6, "resistivity_times_mean_free_path_along_worst_axis_1e-16_ohm_m2": 70.7}, "ground_state": {"method": "r²SCAN", "program": "dft", "energy_above_hull_meV_per_atom": 39, "magnetic_order": "antiferromagnetic"}, "notes_on_the_results": {"notes": ["The plasma frequency is 2.13 eV in the ab plane and 1.11 along c, with a root mean square of 1.85. On their own k-mesh, these sums have 0.66 states per eV and atom at the Fermi level.", "The resistivity times λ is 24.6 × 10⁻¹⁶ Ω m² in the ab plane and 70.7 along c, with a harmonic mean of 31.4."]}, "run_times": {"this_property": ["r²SCAN single point with band energies, 3 runs (10 atoms, 512 k-points, spin-polarised): from 37 s (bands at 80 k-points) to 92 s (bands at 320 k-points) on 16 vCPUs, summing to 3.2 min.", "BoltzTraP2, band interpolation and Boltzmann transport, 2 runs (10 atoms, 10 bands): 4 s (80 irreducible k-points) and 5 s (192 irreducible k-points) on 4 vCPUs (AMD EPYC).", "Together these used 52 vCPU-minutes."]}}